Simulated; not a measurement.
{"material": "amorphous SiO₂/largely crystalline HfO₂ with an oxide layer of 50% Al and 50% Hg", "family": "dipole layers between amorphous silica and largely crystalline hafnia", "design": {"dopant": "Hg", "codopant": "Al", "share": 50}, "added_cations_1e14_per_cm2": {"Al": 3.63, "Hg": 3.63}, "method": "Learned potentials made this structure. NEP89 quenched the two films, and PET-MAD relaxed them, and then, with every mass set to 25 u, melted the middle of the stack at 5000 K, held it at 3200 K for 4.5 ps, cooled it to 1400 K in 9 ps and then to 100 K, and relaxed it. r²SCAN at 500 eV (PAW, Γ point, dipole correction) then relaxed it for up to 12 steps, towards 0.12 eV/Å. Atoms tagged 0 stayed where the potentials put them, and those tagged 2 moved as one body. The undoped stacks' and crystalline oxides' values were calculated beforehand in the DFT code, with the same PAW files. A threshold shift is the vacuum step of a blank, which is the same stack with a layer of HfO₂, less this stack's.", "check_against_measurements": "This method missed its check: for six elements, differences between mean shifts were 0.32 V off, where 0.25 was allowed and predicting no change gives 0.44. That supports a large change's direction, and not its size. The other quantities are unchecked. Measured with Al alone, in other stacks: +40 mV for each 10¹⁴/cm² (Suarez-Segovia et al., IEEE Electron Device Letters), and +0.12 V for 0.56 nm of its oxide (Zheng et al., IEEE Transactions on Electron Devices, 2022). No measured shift was compared for Hg.", "limits": "There is no silicon channel, gate metal or fixed charge, and the layer was put at the interface by hand. The potentials have no explicit long-range electrostatics. PET-MAD's energies favour large dipoles more than r²SCAN's do, so it probably exaggerates differences between layers. The slab's free faces can set its gap. The melt's height is fixed by an assumed volume for each oxide, which the added thickness mostly repeats.", "note": "This is one small glass. Its step scatters from glass to glass by 0.6 to 1.2 V, depending on the layer, so only the mean of many is a prediction. A state's shares are as the DFT code divides it among the atoms, and another division would give other shares.", "zero_of_the_shifts": "The blank only adds HfO₂ to HfO₂, which should shift nothing, yet its vacuum step lies 0.26 ± 0.05 V from that of the stack with no layer, for an unknown cause. So the zero of these shifts is unsure by about that much, and those from the blank were mostly more negative than the measured ones.", "threshold_shift_of_all_cells_V": {"mean": -0.323, "standard_error": 0.075, "cells": 103, "mean_from_the_stack_with_no_layer": -0.052}, "r2SCAN": {"vacuum_step_hafnia_less_silica_eV": -0.51, "slab_gap_eV": 1.42, "highest_filled_state_shares": {"O": 0.95, "Si": 0.0, "Hf": 0.05, "Hg": 0.0, "Al": 0.0}, "lowest_empty_state_shares": {"O": 0.45, "Si": 0.0, "Hf": 0.02, "Hg": 0.51, "Al": 0.02}, "threshold_shift_V": -0.544, "largest_force_left_eV_per_angstrom": 1.057, "dopants": {"Al": {"effective_coordination_number": 3.9, "oxygen_bond_angstrom": 1.758, "share_of_its_oxygens_on_Si": 0.47, "share_of_its_oxygens_on_Hf": 0.47}, "Hg": {"effective_coordination_number": 3.05, "oxygen_bond_angstrom": 2.158, "share_of_its_oxygens_on_Si": 0.07, "share_of_its_oxygens_on_Hf": 0.79}}, "Si_O_Si_bridges": 42, "oxygens_on_one_Si": 12, "O_O_bonds": 0}, "structure_from_the_learned_potentials": {"cell_angstrom": [10.5, 10.5, 29.0], "elements": "O Si O O O Si Si Si Si O O Si O O Si O O Si O O O Si O O O O O Si Si Si O O O O O Si O Si O Si O O O Si Si O O O Si Si O O Si O Si O O O O O O Si O O Si O O O O O O Si Hf O O Hf O Hf O Hf O O Hf O Hf O O O O O Hf Hf Hf O O Hf O O O Hf O Hf O Hf O O O O Hf Hf Hf Hf O Hf O O O Hf O O O O O Hf O Hf O O O O Hf O O O O Hf O O O O O Hf O O O O O Hg O O O Al O Hg Hg Hg Al O O Al Al O", "tags": "000101101000011110101101111000110100010111000001100111101000011001010111222211211122221111112221221122221111221112222112212122111112211121222211111111111111111111", "positions_angstrom": [[9.705, 2.914, 5.386], [5.353, 4.503, 6.796], [2.316, 9.972, 5.91], [5.427, 1.727, 12.007], [0.91, 6.389, 7.726], [9.331, 5.15, 12.587], [6.659, 9.853, 14.565], [0.956, 6.766, 6.127], [1.143, 0.441, 14.217], [6.154, 0.969, 7.992], [7.594, 1.298, 5.824], [10.492, 2.656, 8.536], [0.578, 3.699, 7.44], [8.231, 9.322, 9.405], [5.334, 2.714, 10.726], [1.533, 7.184, 10.119], [2.133, 10.01, 10.323], [9.18, 1.547, 6.162], [5.449, 10.211, 10.297], [6.654, 5.392, 6.417], [8.861, 9.025, 11.99], [2.257, 9.344, 11.813], [1.204, 1.643, 8.914], [7.432, 0.508, 15.377], [6.709, 7.554, 10.564], [8.322, 4.831, 11.35], [6.278, 4.568, 14.203], [7.882, 5.614, 7.423], [3.874, 9.891, 6.447], [2.011, 6.292, 8.912], [8.678, 6.33, 13.567], [0.186, 5.893, 12.049], [5.508, 2.968, 6.28], [4.355, 6.41, 10.376], [10.183, 0.298, 5.813], [0.75, 9.684, 6.376], [4.953, 0.424, 5.744], [7.968, 7.731, 9.598], [9.308, 1.839, 7.761], [4.172, 4.994, 9.709], [10.197, 0.176, 10.352], [4.52, 4.044, 10.989], [0.666, 5.363, 5.304], [6.073, 1.426, 6.426], [3.725, 6.947, 6.609], [9.153, 5.271, 6.578], [5.13, 4.514, 8.418], [2.55, 4.825, 9.364], [0.274, 7.188, 11.096], [10.303, 4.247, 6.119], [4.221, 5.457, 6.152], [9.676, 3.281, 9.8], [0.976, 0.096, 9.363], [0.856, 8.376, 12.133], [8.161, 3.882, 10.041], [3.804, 10.355, 8.011], [7.739, 0.702, 11.181], [2.442, 7.147, 5.673], [4.506, 8.368, 6.372], [0.769, 9.697, 8.009], [0.193, 8.203, 5.91], [6.22, 0.365, 11.636], [6.321, 9.993, 12.961], [7.91, 7.113, 8.073], [4.909, 0.551, 8.961], [1.249, 2.007, 14.68], [7.689, 4.542, 8.644], [4.43, 1.95, 9.592], [3.37, 6.848, 8.206], [3.635, 8.564, 11.889], [9.429, 7.198, 10.208], [8.774, 10.056, 10.745], [0.854, 6.5, 23.258], [0.845, 2.498, 21.69], [0.854, 5.023, 21.874], [4.352, 1.246, 23.27], [7.823, 2.456, 18.101], [2.08, 1.161, 17.181], [2.603, 5.35, 23.69], [0.827, 9.93, 19.327], [2.65, 4.183, 20.034], [9.272, 2.42, 15.689], [6.101, 3.909, 22.164], [6.104, 0.098, 23.696], [0.85, 1.243, 23.269], [7.85, 10.277, 21.875], [6.092, 9.324, 20.09], [9.582, 9.192, 20.073], [2.59, 9.084, 20.067], [3.499, 6.504, 18.92], [7.795, 4.377, 18.942], [4.288, 3.226, 19.155], [7.852, 6.499, 23.26], [4.348, 7.747, 21.682], [0.852, 10.278, 21.868], [10.004, 6.162, 16.882], [2.6, 2.54, 23.644], [7.847, 2.5, 21.684], [6.91, 6.432, 19.107], [8.605, 0.993, 17.032], [6.104, 7.789, 23.638], [7.851, 1.248, 23.268], [4.353, 10.274, 21.881], [2.602, 3.908, 22.168], [9.333, 4.171, 20.029], [5.738, 6.75, 16.066], [5.043, 8.515, 17.962], [8.434, 5.018, 17.117], [6.101, 9.161, 22.166], [9.601, 9.164, 22.154], [6.682, 6.469, 14.375], [7.886, 8.353, 19.243], [7.806, 10.086, 18.2], [4.352, 6.494, 23.265], [2.595, 7.792, 23.635], [9.594, 2.544, 23.646], [7.847, 7.749, 21.675], [1.911, 6.054, 19.826], [6.094, 3.781, 20.053], [9.603, 5.354, 23.688], [4.351, 5.023, 21.875], [8.951, 7.598, 17.806], [9.602, 7.795, 23.625], [5.274, 6.425, 17.981], [4.348, 2.496, 21.685], [2.6, 9.16, 22.16], [5.248, 9.492, 15.143], [4.976, 1.341, 19.145], [10.163, 10.31, 14.078], [0.497, 4.711, 15.726], [9.51, 8.462, 13.767], [9.603, 0.1, 23.686], [6.102, 5.348, 23.688], [0.127, 7.686, 15.381], [3.625, 10.378, 17.265], [4.281, 9.956, 19.24], [2.597, 0.098, 23.689], [1.124, 8.754, 17.854], [7.851, 5.027, 21.872], [0.854, 7.749, 21.671], [6.099, 2.54, 23.639], [9.6, 3.911, 22.169], [2.235, 0.909, 19.132], [2.988, 2.893, 17.392], [5.121, 4.434, 17.809], [7.68, 8.519, 14.596], [6.877, 2.952, 10.308], [2.868, 4.488, 15.928], [0.751, 5.866, 18.36], [1.716, 10.224, 15.57], [5.425, 7.021, 13.017], [1.471, 8.549, 16.168], [2.055, 0.02, 12.94], [7.558, 3.346, 15.065], [3.62, 6.222, 14.196], [7.143, 1.198, 19.915], [4.298, 8.948, 16.417], [0.052, 0.763, 17.725], [9.73, 3.818, 13.355], [5.087, 7.585, 11.361], [0.022, 3.306, 14.826], [3.028, 7.85, 15.919]]}, "structure_after_r2SCAN": {"cell_angstrom": [10.5, 10.5, 29.0], "elements": "O Si O O O Si Si Si Si O O Si O O Si O O Si O O O Si O O O O O Si Si Si O O O O O Si O Si O Si O O O Si Si O O O Si Si O O Si O Si O O O O O O Si O O Si O O O O O O Si Hf O O Hf O Hf O Hf O O Hf O Hf O O O O O Hf Hf Hf O O Hf O O O Hf O Hf O Hf O O O O Hf Hf Hf Hf O Hf O O O Hf O O O O O Hf O Hf O O O O Hf O O O O Hf O O O O O Hf O O O O O Hg O O O Al O Hg Hg Hg Al O O Al Al O", "tags": "000101101000011110101101111000110100010111000001100111101000011001010111222211211122221111112221221122221111221112222112212122111112211121222211111111111111111111", "positions_angstrom": [[9.705, 2.914, 5.386], [5.353, 4.503, 6.796], [2.316, 9.972, 5.91], [5.436, 1.708, 12.004], [0.91, 6.389, 7.726], [9.336, 5.095, 12.628], [6.512, 9.7, 14.508], [0.956, 6.766, 6.127], [1.062, 0.349, 14.17], [6.154, 0.969, 7.992], [7.594, 1.298, 5.824], [10.492, 2.656, 8.536], [0.578, 3.699, 7.44], [8.234, 9.32, 9.371], [5.342, 2.703, 10.725], [1.537, 7.153, 10.143], [2.143, 9.984, 10.315], [9.18, 1.547, 6.162], [5.433, 10.178, 10.284], [6.654, 5.392, 6.417], [8.819, 8.941, 11.917], [2.223, 9.299, 11.79], [1.204, 1.643, 8.914], [7.284, 0.339, 15.337], [6.728, 7.551, 10.552], [8.341, 4.728, 11.398], [6.324, 4.378, 14.158], [7.882, 5.614, 7.423], [3.874, 9.891, 6.447], [2.011, 6.292, 8.912], [8.581, 6.254, 13.543], [0.158, 5.887, 12.071], [5.508, 2.968, 6.28], [4.359, 6.402, 10.322], [10.183, 0.298, 5.813], [0.75, 9.684, 6.376], [4.953, 0.424, 5.744], [7.988, 7.729, 9.577], [9.308, 1.839, 7.761], [4.166, 4.969, 9.695], [10.205, 0.147, 10.356], [4.539, 4.039, 10.985], [0.666, 5.363, 5.304], [6.073, 1.426, 6.426], [3.725, 6.947, 6.609], [9.153, 5.271, 6.578], [5.13, 4.514, 8.418], [2.541, 4.819, 9.372], [0.254, 7.157, 11.085], [10.303, 4.247, 6.119], [4.221, 5.457, 6.152], [9.678, 3.266, 9.802], [0.982, 0.093, 9.356], [0.833, 8.349, 12.114], [8.159, 3.855, 10.031], [3.804, 10.355, 8.011], [7.735, 0.657, 11.216], [2.442, 7.147, 5.673], [4.506, 8.368, 6.372], [0.769, 9.697, 8.009], [0.193, 8.203, 5.91], [6.198, 0.335, 11.617], [6.206, 9.893, 12.912], [7.91, 7.113, 8.073], [4.909, 0.551, 8.961], [1.224, 1.875, 14.691], [7.689, 4.542, 8.644], [4.42, 1.936, 9.61], [3.37, 6.848, 8.206], [3.592, 8.467, 11.934], [9.433, 7.151, 10.173], [8.771, 10.034, 10.719], [0.533, 6.154, 23.157], [0.525, 2.152, 21.589], [0.533, 4.677, 21.773], [4.031, 0.9, 23.17], [7.532, 2.338, 17.864], [1.84, 0.819, 17.234], [2.283, 5.004, 23.589], [0.525, 9.434, 19.243], [2.432, 4.015, 19.935], [9.329, 2.294, 15.766], [5.78, 3.564, 22.063], [5.783, -0.248, 23.596], [0.529, 0.897, 23.169], [7.529, 9.931, 21.775], [5.79, 8.983, 20.018], [9.265, 8.8, 19.948], [2.237, 8.486, 19.946], [3.233, 6.32, 18.669], [7.666, 4.142, 18.823], [3.961, 2.891, 19.149], [7.532, 6.153, 23.16], [4.028, 7.401, 21.582], [0.531, 9.932, 21.768], [9.9, 6.273, 17.012], [2.28, 2.194, 23.544], [7.526, 2.154, 21.584], [6.731, 6.161, 18.956], [8.424, 0.831, 16.985], [5.784, 7.443, 23.537], [7.53, 0.902, 23.168], [4.032, 9.928, 21.781], [2.281, 3.562, 22.068], [9.088, 3.724, 19.95], [5.472, 6.563, 15.95], [4.999, 8.246, 17.885], [8.533, 4.904, 17.102], [5.781, 8.815, 22.065], [9.28, 8.818, 22.054], [6.615, 6.258, 14.354], [7.51, 8.157, 19.122], [7.525, 10.026, 18.225], [4.032, 6.148, 23.164], [2.275, 7.446, 23.535], [9.274, 2.198, 23.546], [7.527, 7.403, 21.575], [1.81, 6.003, 19.931], [5.784, 3.591, 19.785], [9.282, 5.008, 23.587], [4.03, 4.677, 21.774], [8.502, 7.608, 17.485], [9.282, 7.449, 23.525], [5.056, 6.167, 17.902], [4.028, 2.15, 21.584], [2.28, 8.814, 22.06], [5.082, 9.292, 15.066], [4.672, 0.974, 19.157], [10.074, 10.229, 13.989], [0.811, 4.635, 15.833], [9.363, 8.385, 13.718], [9.282, -0.246, 23.585], [5.781, 5.002, 23.588], [0.022, 7.503, 15.203], [3.338, 9.941, 17.26], [3.986, 9.616, 19.241], [2.276, -0.248, 23.588], [0.807, 8.304, 17.654], [7.531, 4.681, 21.772], [0.533, 7.403, 21.571], [5.778, 2.194, 23.539], [9.279, 3.566, 22.068], [1.998, 0.364, 19.177], [2.784, 2.434, 17.502], [4.52, 4.278, 17.494], [7.526, 8.377, 14.53], [6.883, 2.908, 10.28], [2.815, 4.549, 16.344], [0.328, 5.89, 18.721], [1.576, 10.025, 15.498], [5.399, 6.797, 12.882], [1.282, 8.378, 16.029], [2.045, -0.047, 12.933], [7.62, 3.221, 15.087], [3.564, 6.967, 13.944], [6.9, 1.002, 19.819], [4.233, 8.695, 16.396], [-0.177, 0.379, 17.709], [9.807, 3.856, 13.52], [5.103, 7.586, 11.259], [0.105, 3.247, 14.96], [2.856, 7.622, 15.817]]}, "run_times": ["melt and quench of 2 cells with the learned potential PET-MAD, 64 runs (162 atoms): 2,296 to 6,358 s each on 4 vCPUs (AMD EPYC, Intel Xeon).", "r²SCAN relaxation, 126 runs (162 atoms): 115 to 1,462 s each on 16 vCPUs (AMD EPYC, Intel Xeon).", "HSE06 single point, 4 runs (162 atoms): 617 to 666 s each on 16 vCPUs (AMD EPYC)."]}